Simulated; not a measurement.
{"formula": "SrSnSb", "space_group": "P4/nmm", "property": "optical response and colour of a metal", "method": {"name": "r²SCAN+rVV10", "program": "dft", "known_error": "In our tests on 21 metals, its reflectance near 633 nm missed the measured one by 4 percentage points in the median, but by 19 to 28 in copper, TiN and AuAl₂, and in an earlier test by 38 in VN."}, "notes": ["The spectrum is that of independent particles, without local fields or spin–orbit coupling. The free electrons' damping isn't calculated, but taken as 0.1 eV. The transitions between bands are smeared by 0.1 eV, and their lifetimes, which would smooth peaks and dips, are left out.", "A reflectance is a flat surface's at normal incidence, and the colour is that of its mirror reflection in daylight. They and ε are means over polarisations. The film is free-standing and has that mean ε, and the sunlight is AM1.5G. The sphere is far smaller than the wavelength, and a value for a range is a mean over photon energy.", "The lowest plasmon is taken as the first energy at which ε₁ rises through zero with an ε₂ under 2, or under 5 if that zero is sharp. The strongest peak of energy loss can lie far higher. Over 8 eV ε₁ often grazes zero, so the plasmon can be many eV wide, and another zero could have counted. Its energy hasn't been tested against measurement."], "structure": {"origin_choice": 2, "cell": {"a": 4.636, "c": 9.524}, "sites": [["Sr", "2c", 0.25, 0.25, 0.1824], ["Sn", "2c", 0.25, 0.25, 0.5411], ["Sb", "2c", 0.25, 0.25, 0.83]], "relaxed_in": "r²SCAN+rVV10", "starting_structure": "a calculated one from the Alexandria database"}, "values": {"unscreened_plasma_energy_of_free_electrons_eV": 3.77, "least_unscreened_plasma_energy_over_polarisations_eV": 2.3, "polarisation_of_plasmon_and_onset": "across c", "lowest_plasmon_eV": 13.06, "interband_onset_eV": null, "reflectance_percent": {"450 nm": 34, "550 nm": 43, "633 nm": 47, "650 nm": 48}, "permittivity_at_633_nm": {"ε1": 4.9, "ε2": 10}, "interband_ε2": {"0.5 eV": 3.9, "0.75 eV": 2.6, "1 eV": 3.8, "1.25 eV": 8.2, "1.5 eV": 13, "2 eV": 10, "3 eV": 9.7, "5 eV": 6.3}, "colour_CIELAB": {"L*": 72, "a*": 1, "b*": 11, "C*": 11}, "sunlight_absorbed_by_an_opaque_piece_percent": 56, "daylight_through_a_10_nm_film_percent": 39, "width_of_hyperbolic_range_eV": 0.17, "absorption_of_a_small_sphere_in_water_um2_per_um3": {"400 to 700 nm": 21, "700 to 1350 nm": 7.5}, "mean_interband_ε2_from_800_to_2500_nm": 6.0}, "ground_state": {"method": "r²SCAN+rVV10", "program": "dft", "energy_above_hull_meV_per_atom": 68, "magnetic_order": "none"}, "notes_on_the_results": {"notes": ["The free electrons' plasma energy is 3.77 eV (4.3 across c and 2.3 along c). The plasmon is given for light polarised across c, where the crystal conducts best. That polarisation's ε₁ first rises through zero at 1.03 eV, but with an ε₂ of 6.0 that is too damped to count as a plasmon. The lowest zero that is sharp, or has little loss, is the plasmon at 13.06 eV.", "Up to 8 eV, the mean ε₂ of the transitions between bands has local peaks of 14 at 1.6 eV and 12 at 4.0 eV. For light polarised across c, the ε₂ of the transitions between bands is already over 1 at 0.3 eV, the lowest energy that is looked at, so no onset is given. A clear window, in which it stays under 1 just above the plasmon, is looked for only where the plasmon lies under 5 eV.", "At 633 nm, by axis, ε is −2.6 + 9.7i across c and 20 + 11i along c. Depending on the polarisation, it reflects 48% across c and 44% along c, a contrast of 4 points.", "Between 0.5 and 5 eV, a small sphere of it in water absorbs with its most prominent peak at 0.96 eV, where its cross-section for each volume is 14 μm² per μm³ and ε is −3.9 + 5.0i for the polarisation that absorbs most. By 5 eV that cross-section has risen further, to 54. The sphere's plasmon needs ε₁ near −3.5 and a small ε₂.", "From 0.77 eV to 0.94 eV the crystal is hyperbolic: ε₁ is negative for one polarisation and positive for another, and in both larger in size than ε₂. The loss matters least at 0.89 eV, where ε is −8.3 + 4.9i across c and 8.5 + 5.0i along c. Its lower end is set by the positive ε₁, and just beyond it ε is 5.6 + 5.6i along c. Its upper end is set by the negative ε₁, and just beyond it ε is −4.5 + 5.0i across c."]}, "run_times": {"this_property": ["r²SCAN+rVV10 single point with independent-particle optics (6 atoms, 294 k-points, 147-point k-mesh for the optics, 105 bands, k·p interpolation between the k-points): 42 s on 4 vCPUs (AMD EPYC)."]}}